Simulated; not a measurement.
{"formula": "FeS2", "space_group": "Pa-3", "property": "the elastic constants, and the bulk, shear and Young's moduli", "method": {"name": "small strains, starting from the crystal as relaxed in RPBE", "program": "our DFT code", "run_in": "RPBE", "as_run": ["Our DFT code strained the relaxed crystal, in RPBE."], "in_general": "The cell is strained slightly along each independent direction, its atoms are relaxed, and the elastic constants are read from the stresses, in the ground state's own method and magnetic order. The moduli are Hill's means for a dense polycrystal at 0 K. They say how a perfect crystal gives at first, and nothing of when it yields or breaks. Our DFT code, VASP or ABINIT gives the forces and stresses, and our own scripts fit the constants to them. Outside our DFT code they also relax the atoms, and they correct VASP's stress for its cutoff."}, "notes": ["Our DFT code strained the relaxed crystal, in RPBE."], "structure": {"cell": {"a": 5.447}, "sites": [["Fe", "4a", 0, 0, 0], ["S", "8c", 0.3832, 0.3832, 0.3832]], "relaxed_in": "RPBE", "starting_structure": "a measured one from the Crystallography Open Database"}, "values": {"bulk_modulus_in_GPa": 143, "shear_modulus_in_GPa": 128, "Young's_modulus_in_GPa": 295}, "notes_on_the_results": {"notes": ["Elastic constants in GPa (atoms relaxed under strains of about 1%): C₁₁ = 368, C₁₂ = 30.1, C₄₄ = 106.", "A polycrystal, by Hill's mean: bulk modulus 143 GPa, shear modulus 128 GPa, Young's modulus 295 GPa, Poisson's ratio 0.16."]}, "run_times": {"this_calculation": ["Our DFT code, RPBE relaxation in a fixed cell for the elastic constants, 2 runs (12 atoms, 13×13×13 k-mesh, 3 steps): 46 to 73 s each on 16 vCPUs."]}}